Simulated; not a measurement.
{"formula": "NbFe6Ge6", "space_group": "P6/mmm", "property": "orbital make-up of the electronic states", "method": {"name": "r²SCAN, with Löwdin's projections of the states", "program": "our DFT code", "known_error": "In our tests on 61 crystals, our DFT code and VASP agreed within 0.05 eV on a centre and 1 point on a share nine times in ten, but another choice of orbitals often changes a share by 10 to 60% of itself, and typically moves a centre by 0.1 eV, or by 0.3 for an early metal's d and 0.7 for a metal's p."}, "notes": ["Our DFT code projects the states on free atoms' orbitals, made orthogonal by Löwdin's method, and our own script averages over energy, so counts and shares are approximate.", "A shell's centre is the mean energy of the middle 80% of its filled states, over all its element's atoms, and its marks are the means around their 10% and 90% points. Its count includes its share of the bonds, so a formally empty shell has one too.", "Energies are from the Fermi level, and states are counted down to −12 eV, or −17 for Nb 4d, Ge 4s and Ge 4p. A shell may have gaps between its marks, so its centre is a mean and needn't be a level. Weight in a distant band can pull a mark far out, and the centre too.", "Densities of states are of both spins, and are converged to about 5%, except beside narrow peaks and in dips. Those at the Fermi level are averaged over about 0.1 eV, so beside a steep edge they take in its tail.", "The rest of the states lies in shells that aren't named, such as most elements' outer s, or in no orbital, as between the atoms. Most metals' empty p shells aren't projected on, so their neighbours' counts and shares take in part of that weight.", "The remaining notes are on the crystal's structure and ground state.", "r²SCAN puts the magnetic metals Cr, Fe and Co too low in energy beside many of their compounds, so one that has been made can seem unstable, most of all where that element is among its competing phases.", "r²SCAN can give a metal moments that are too large, or that the real one lacks, and can choose the wrong order."], "values": {"filled_shells": {"Nb 4d": {"electrons_per_atom": 4.5, "centre_eV": -2.64, "lower_mark_eV": -7.3, "upper_mark_eV": -0.7}, "Fe 3d": {"electrons_per_atom": 6.8, "centre_eV": -3.19, "lower_mark_eV": -5.4, "upper_mark_eV": -1.2}, "Ge 4s": {"electrons_per_atom": 1.4, "centre_eV": -9.64, "lower_mark_eV": -12.3, "upper_mark_eV": -4.4}, "Ge 4p": {"electrons_per_atom": 2.9, "centre_eV": -4.49, "lower_mark_eV": -8.7, "upper_mark_eV": -1.6}}, "states_at_the_fermi_level_per_eV_per_atom": 0.49, "mean_states_per_eV_per_atom_in_ranges_from_the_fermi_level": {"−1.5 to 0 eV": 0.44, "−0.3 to 0 eV": 0.25, "0 to 0.3 eV": 0.56, "0 to 1.5 eV": 0.87}, "shares_at_the_fermi_level_percent": {"Fe 3d": 61, "Nb 4d": 17, "Ge 4p": 15, "Ge 4s": 3, "the rest": 5}, "states_at_the_fermi_level_per_eV_per_atom_of_its_element": {"Nb 4d": 1.09, "Fe 3d": 0.65, "Ge 4s": 0.028, "Ge 4p": 0.16}}, "structure": {"cell": {"a": 5.017, "c": 8.115}, "sites": [["Nb", "1a", 0, 0, 0], ["Fe", "6i", 0.5, 0, 0.2497], ["Ge", "2c", "1/3", "2/3", 0], ["Ge", "2d", "1/3", "2/3", 0.5], ["Ge", "2e", 0, 0, 0.333]], "relaxed_in": "r²SCAN", "starting_structure": "a calculated one from the Materials Project"}, "ground_state": {"method": "r²SCAN", "program": "our DFT code", "energy_above_hull_meV_per_atom": 11, "magnetic_order": "antiferromagnetic"}, "notes_on_the_results": {"notes": ["Within 1.5 eV of the Fermi level the density of states, per eV and atom and averaged over about 0.1 eV, is highest (1.33) at +0.95 eV. Within 1.5 eV of the Fermi level it is lowest (0.018) at −0.40 eV."]}, "run_times": {"this_property": ["Our DFT code, r²SCAN single point with density of states (13 atoms, 320 k-points, 1,800-point k-mesh for the density of states, spin-polarised): 61 s on 16 vCPUs (AMD EPYC)."]}}